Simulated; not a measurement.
{"series": "S adatoms on faces of Co", "what_changes": "the face", "about": "These values are gathered from the members' own records, and the series may have further members that aren't given here. A pair of members is compared in the methods that have both. The methods disagree on it if two put it in opposite orders, each by more than any stated margin, and it's otherwise too close to tell if one is within that margin. Signs are counted likewise. A percentage is null where the mean size is within the margin. Agreement between methods doesn't show that they're right.", "quantities": [{"quantity": "barrier for hopping, in the easiest direction, in eV", "methods_and_checks": ["Plane-wave PAW in the DFT code. Sites and paths were searched on a learned potential that was corrected to each member's first method, and were converged in every semilocal one, while any hybrid's values are single points. A barrier for hopping is the highest saddle on the lowest route that was found from the adatom's lowest site to a copy of it, less that site's energy. On flat faces, mostly of metals, r²SCAN+rVV10's barriers have a median error of 26% against 87 measurements, which misses our mark of 20%."], "members": [{"member": "Co(0001)", "RPBE": 0.204, "r²SCAN+rVV10": 0.15}, {"member": "Co(10-10)", "RPBE": 0.349, "r²SCAN+rVV10": 0.277}, {"member": "fcc Co(100)", "RPBE": 0.798, "r²SCAN+rVV10": 0.975}, {"member": "fcc Co(111)", "RPBE": 0.185, "r²SCAN+rVV10": 0.184}], "agreement": {"margin": 0.02, "r²SCAN+rVV10 against RPBE": {"on_each_member's_sign": {"agree": 4, "disagree": 0}, "on_each_pair's_order": {"agree": 5, "disagree": 0, "too_close_to_tell": 1}, "mean_difference": 0.0125, "mean_absolute_difference_as_percent_of_the_mean_size": 19.8, "mean_absolute_difference_in_changes_between_members_as_percent_of_their_mean_size": 40.3}}}, {"quantity": "adsorption energy, in eV", "methods_and_checks": ["Plane-wave PAW in the DFT code. Sites and paths were searched on a learned potential that was corrected to each member's first method, and were converged in every semilocal one, while any hybrid's values are single points. An adsorption energy is from the clean slab and the free atom, and is negative where the atom binds. Against 26 measured adsorption energies of metal atoms, nearly all on metals, r²SCAN+rVV10's median error is 26% (0.53 eV; always guessing the measured median gives 15%), and it binds too strongly in 21. That misses our mark of 10%."], "members": [{"member": "Co(0001)", "RPBE": -4.729, "r²SCAN+rVV10": -5.325}, {"member": "Co(10-10)", "RPBE": -4.925, "r²SCAN+rVV10": -5.514}, {"member": "fcc Co(100)", "RPBE": -5.15, "r²SCAN+rVV10": -5.735}, {"member": "fcc Co(111)", "RPBE": -4.727, "r²SCAN+rVV10": -5.482}], "agreement": {"margin": 0.02, "r²SCAN+rVV10 against RPBE": {"on_each_member's_sign": {"agree": 4, "disagree": 0}, "on_each_pair's_order": {"agree": 5, "disagree": 0, "too_close_to_tell": 1}, "mean_difference": -0.631, "mean_absolute_difference_as_percent_of_the_mean_size": 12.9, "mean_absolute_difference_in_changes_between_members_as_percent_of_their_mean_size": 35.3}}}]}